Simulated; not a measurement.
{"formula": "La4RuAu3", "space_group": "P4/mmm", "property": "relaxed structure and formation energy", "method": {"name": "r²SCAN", "program": "our DFT code", "known_error": "On alloys and other crystals with few anions or none in our tests, it missed measured formation enthalpies by 0.05 eV per atom and volumes by 1.5% on average. Its competing phases and elements may have used any of our builds. Put on one zero, their energies agreed within 0.13 meV per atom in nine of ten, but about one magnetic run in fifty ended in another state."}, "notes": ["A learned potential took the relaxation's first steps, and DFT finished it. No distortion of lower symmetry was looked for, except any that an order of spins or orbitals brings, so the crystal may be unstable against one.", "The values with spin–orbit coupling rest on a further run, with no atom moved and the spins started along c. All the others leave it out. In our tests on six compounds, our DFT code and VASP differed by 0.01 eV per atom on average in the coupling's effect on the formation energy.", "The hull is built from a list of measured and predicted phases of these elements, in the same method. Most of those were relaxed by a learned potential and then loosely by DFT, which in a few left the potential's cell as it was.", "In our tests the cohesive energies of 22 transition metals missed by 0.4 eV per atom on average, and a compound carries its elements' errors in proportion.", "The states at the Fermi level are averaged over about 0.1 eV.", "A label such as La1 counts that element's sites, in the structure's order.", "The formation energy is relative to double hcp La, hcp Ru and fcc Au.", "The magnetic orders were compared without spin–orbit coupling, which is strong on Ru, and can change which is lowest."], "caution": "Some of these results are doubtful; see the notes after them.", "structure": {"cell": {"a": 3.679, "c": 15.188}, "sites": [["La", "2g", 0, 0, 0.1124], ["La", "2g", 0, 0, 0.3718], ["Ru", "1c", 0.5, 0.5, 0], ["Au", "1d", 0.5, 0.5, 0.5], ["Au", "2h", 0.5, 0.5, 0.2462]], "relaxed_in": "r²SCAN", "before_relaxation": {"source": "a calculated one from the Alexandria database", "space_group": "P4/mmm", "cell": {"a": 3.675, "c": 15.334}, "sites": [["La", "2g", 0, 0, 0.1123], ["La", "2g", 0, 0, 0.3713], ["Ru", "1c", 0.5, 0.5, 0], ["Au", "1d", 0.5, 0.5, 0.5], ["Au", "2h", 0.5, 0.5, 0.2457]]}}, "values": {"formation_energy_eV_per_atom": -0.662, "energy_above_hull_meV_per_atom": 85, "cohesive_energy_eV_per_atom": 4.7, "band_gap_eV": 0.0, "states_at_fermi_level_per_eV_per_atom": 0.75, "unenhanced_sommerfeld_coefficient_mJ_per_K2_per_mol_of_atoms": 1.78, "density_g_per_cm3": 10.08, "volume_Å3_per_atom": 25.7, "magnetic_order": "antiferromagnetic", "kind_of_order_is_decided_in_this_method": false, "net_moment_μB_per_formula_unit": 0.0, "formation_energy_with_spin_orbit_eV_per_atom": -0.673, "band_gap_with_spin_orbit_eV": 0.0, "states_at_fermi_level_with_spin_orbit_per_eV_per_atom": 0.71, "dimensions_of_bonding": 3, "is_polar": false, "nearest_neighbours_Å": {"La–Ru": 3.11, "La–Au": 3.23}, "neighbours": {"La1": "4 Ru at 3.11 Å, 4 Au at 3.30 Å and 6 La (1 at 3.41, 4 at 3.68 and 1 at 3.94 Å)", "La2": "8 Au (4 at 3.23 and 4 at 3.25 Å) and 6 La (4 at 3.68, 1 at 3.89 and 1 at 3.94 Å)", "Ru": "8 La at 3.11 Å [cube]", "Au1": "8 La at 3.25 Å", "Au2": "8 La (4 at 3.23 and 4 at 3.30 Å)"}, "shortest_distances_of_other_pairs_Å": {"Ru–Ru": 3.68, "Au–Au": 3.68, "Ru–Au": 3.74}, "lowest_mixture_of_other_formulas": [{"formula": "LaAu", "space_group": "Cmcm", "share_of_atoms": 0.75, "formation_energy_eV_per_atom": -0.9, "structure_is_from": "the Materials Project"}, {"formula": "LaRu", "space_group": "P6_3/mmc", "share_of_atoms": 0.25, "formation_energy_eV_per_atom": -0.244, "structure_is_from": "OQMD"}], "energy_above_that_mixture_meV_per_atom": 74}, "notes_on_the_results": {"notes": ["The crystal lies 85 meV per atom above another structure of this formula, one built by analogy with a form of La₄AgAu₃, in space group Pm. That structure has a formation energy of −0.747 eV per atom and 26.8 Å³ per atom, and is listed with 8 atoms in its primitive cell. On its own mesh of k-points, that structure's gap is zero in r²SCAN.", "The magnetic order is undecided, since the lowest states are too close to rank with confidence. DFT often gives a metal weak moments that the real one lacks, so this one's may not be real."]}, "run_times": {"relaxation_and_ground_state": ["The learned potential PET-MAD, first guess at the structure, which DFT may not use (8 atoms): 14 s on 4 vCPUs (AMD EPYC).", "Our DFT code, r²SCAN single point, 4 runs (8 atoms): from 13 s (256 k-points, light settings) to 55 s (484 k-points, spin-polarised) on 4 vCPUs (Intel Xeon), summing to 1.9 min.", "Our DFT code, r²SCAN single point, 3 runs (16 atoms, spin-polarised): from 30 s (128 k-points, light settings) to 49 s (242 k-points) on 16 vCPUs (Intel Xeon), summing to 1.9 min.", "Our DFT code, r²SCAN relaxation (8 atoms, 196 k-points, spin-polarised, 5 steps): 10 s on 16 vCPUs (AMD EPYC).", "Our DFT code, r²SCAN single point, 3 runs (16 atoms, 128 k-points, spin-polarised, light settings): 66 s to 2.5 min each on 16 vCPUs (Intel Xeon), summing to 6.0 min.", "Our DFT code, r²SCAN single point with band energies (16 atoms, 242 k-points, bands at 96 k-points, spin-polarised): 39 s on 16 vCPUs (AMD EPYC).", "Our DFT code, r²SCAN single point with density of states (16 atoms, 64 k-points, 512-point k-mesh for the density of states, spin-polarised): 62 s on 16 vCPUs (Intel Xeon).", "Our DFT code, r²SCAN+SOC single point with density of states (16 atoms, 64 k-points, 512-point k-mesh for the density of states): 86 s on 16 vCPUs (AMD EPYC).", "Together these used 3.1 vCPU-hours."]}}